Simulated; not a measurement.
{"molecule": "Ir(EtCp)2", "what": "How bis(ethylcyclopentadienyl)iridium ionises, takes up an electron and breaks into ions, in the gas", "formula": "C14H18Ir", "ligands": {"EtCp": "ethylcyclopentadienyl"}, "about": "Each species is calculated as one molecule in vacuum, in its lowest form found. Molecules are chosen to fill series, and some have never been made.", "series": ["The ions of M(EtCp)2, in the gas", "The ions of IrX2, in the gas", "Ions by the loss of EtCp from M(EtCp)2, in the gas", "Ions by the loss of X from IrX2, in the gas"], "method": {"program": "PySCF 2.15.1, with density fitting. Our own code converges most of its orbitals, by direct minimisation, moves the atoms, and does some of its sums in a faster order.", "structures": "Relaxed in ωB97X-D3(BJ) and def2-TZVP (def2-SVP on C and H past 12 atoms), with core potentials beyond Kr, and with diffuse s and p functions for an anion. Differences of its forces gave the harmonic vibrations. Hirshfeld's charges and spins rest on spherical, spin-restricted Hartree–Fock atoms in their ground configurations, with fractional fillings.", "search": "A neutral's shapes, conformers and spins were searched with the learned potential OrbMol-v2, and then with DFT. Each ion was relaxed in its likely spins, first in def2-SVP, from the neutral's structure, from forms that the potential proposed and, with up to 8 atoms, from stretched and bent ones. It's the lowest form that any start reached, even if its bonds changed. Other isomers weren't searched for, and may lie lower.", "energies": "Differences of single points on those structures, with all electrons and scalar relativity (X2C), in x2c-TZVPPall with diffuse s, p and d functions (on H, x2c-TZVPall with a diffuse s). Each electronic state is the lowest found in ωB97X-D3(BJ), and the other methods start from it. Open shells are unrestricted, and so is a singlet where that was found to lower it. The main method is ωB97M-V, whose VV10 term is added after convergence, and B2GP-PLYP is a double hybrid. Each species has the spin that is lowest in ωB97M-V, unless all three other functionals put another lower. PBE0, and r²SCAN more so, tend to spread a hole or an extra electron too widely, which makes such ions too stable. An anion counts only if it holds its electron, in ωB97M-V and at its own structure, since the energy of one that doesn't depends on the basis.", "shared_terms": "Every method's value includes the same spin–orbit shift, from two-component X2C with Boettger's screening, in a split-valence basis, with 30% exact and 70% non-collinear Slater exchange, whose spin part is scaled where a transition metal's spin would otherwise change. In tests that scaling itself lowered a state by up to 0.14 eV (2% of an ionisation energy), and which states had it isn't recorded. The shift can also miss much of a degenerate level's lowering, which matters most in small radicals of heavy metals. Adiabatic values and thresholds are for 0 K, with the same unscaled zero-point energies. Vertical ones have none. An affinity is positive where the anion lies below the neutral.", "neutrals_whose_search_was_refined_in_PBE0-D3(BJ)_in_dft": ["Ir(EtCp)", "EtCp"]}, "checks_against_measurements": ["On 24 measured vertical ionisation energies of transition metals' compounds (d⁰ and d¹⁰ halides and oxides, metallocenes and two carbonyls), ωB97M-V is off by a mean of 0.22 eV (2.3%), which passes the limit of 5% that was set beforehand, as do its trends. It had no case like this one, so this counts as unchecked.", "On 23 measured adiabatic ionisation energies of transition metals' compounds (small oxides, carbonyls, Cp compounds and three monofluorides), ωB97M-V is off by a mean of 0.22 eV (2.9%), which passes the limit of 5% that was set beforehand, as do its trends. It had no case like this one, so this counts as unchecked.", "On 36 measured adiabatic electron affinities of transition metals' compounds (mostly oxides and carbonyls, with only two halides), ωB97M-V is off by a mean of 0.20 eV (9.8%), which passes the limit of 12% that was set beforehand, as do its trends. It had no case like this one, so this counts as unchecked.", "On 14 measured vertical detachment energies (two thirds of them of metal halides' closed-shell anions), ωB97M-V is off by a mean of 0.13 eV (2.7%), but that is too few to judge. It gave no value for 1 more. Its mean signed error is -2.0%, and its largest is 0.22 eV. Its differences between related molecules are 17% off, and 5 of the 5 that are clearly not zero have the right sign. The other methods' mean errors are PBE0-D3(BJ) 11.1% on 14, r²SCAN-D4 15.0% on 14, B2GP-PLYP-D3(BJ) 5.4% on 14, CCSD(T) 1.2% on 14.", "On 16 measured thresholds of dissociative ionisation (of halomethanes, three hydrides and three carbonyls), ωB97M-V is off by a mean of 0.25 eV (2.1%), which passes the limit of 3% that was set beforehand, as do its trends. It had no case like this one, so this counts as unchecked.", "Vertical affinities and the other thresholds have no check of their own."], "check_of_the_search": "120 of these molecules, of up to 25 atoms, were drawn at random and calculated again from other starts, with twice the search. Of 63 main-group ones, 59 kept their ionisation energies and adiabatic affinity within 0.05 eV (about 0.5% of an ionisation energy), and in 1 a value changed by over 0.2 eV or only one search found the ion. Of 57 with a transition metal, 54 kept their ionisation energies and adiabatic affinity within 0.05 eV (about 0.5% of an ionisation energy), and in none a value changed by over 0.2 eV or only one search found the ion.", "check_in_a_second_code": "Psi4 1.11 repeated ωB97M-V's single points for 56 small molecules drawn at random, from its own first guess and with no search for the electronic state. Of 99 adiabatic ionisation energies and affinities, 88 agree within 0.02 eV (about 0.2% of an ionisation energy, or 1% of an affinity), and 9 differ by over 0.1 eV. In 8 of those Psi4's total energies are the higher, as they would be if it stopped in a higher state. The median difference is 0.3 meV. ", "doubts": ["Some of these results are doubtful; see the notes after them."], "ionisation": {"vertical_ionisation_energy": {"eV": {"ωB97M-V": 4.52, "PBE0-D3(BJ)": 4.49, "r²SCAN-D4": 4.51, "B2GP-PLYP-D3(BJ)": 4.35}, "agreement": "They agree on its sign, and span 0.17 eV (4% of ωB97M-V's).", "of_which_eV": {"spin–orbit": 0.0}}, "adiabatic_ionisation_energy": {"eV": {"ωB97M-V": 3.79, "PBE0-D3(BJ)": 3.73, "r²SCAN-D4": 3.85, "B2GP-PLYP-D3(BJ)": 3.67}, "agreement": "They agree on its sign, and span 0.18 eV (5% of ωB97M-V's).", "of_which_eV": {"zero-point": 0.14, "spin–orbit": 0.01}}, "the_ion's_relaxation_from_the_neutral's_structure_in_ωB97M-V_eV": -0.89, "the_orbital_that_is_emptied_in_ωB97M-V": {"percent_on": {"C 2p": 50, "Ir 5d": 44, "Ir 6s": 5}, "rms_radius_Å": 2.2, "without_that_electron_it_is_a": "singlet"}}, "attachment": {"adiabatic_electron_affinity": {"eV": {"ωB97M-V": 0.46, "PBE0-D3(BJ)": 0.51, "r²SCAN-D4": 0.58, "B2GP-PLYP-D3(BJ)": 0.66}, "agreement": "They agree on its sign, and span 0.20 eV (43% of ωB97M-V's).", "of_which_eV": {"zero-point": 0.07, "spin–orbit": -0.02}}, "anion's_vertical_detachment_energy": {"eV": {"ωB97M-V": 1.4, "PBE0-D3(BJ)": 1.31, "r²SCAN-D4": 1.27, "B2GP-PLYP-D3(BJ)": 1.46}, "agreement": "They agree on its sign, and span 0.19 eV (14% of ωB97M-V's).", "of_which_eV": {"spin–orbit": -0.04}}, "the_extra_electron's_orbital_in_the_relaxed_anion_in_ωB97M-V": {"percent_on": {"C 2p": 49, "Ir 5d": 43}, "rms_radius_Å": 2.1, "without_that_electron_it_is_a": "doublet"}, "notes": ["At the neutral's structure, Ir(EtCp)2⁻ isn't bound in these calculations, so no vertical affinity is given."]}, "breaking": {"a_threshold_is": "The least energy that an electron has to bring, for two parts at rest in their lowest forms. An ion can appear later than that, since no barrier or rate of breaking is calculated, and attachment happens only at the molecule's resonances, which aren't calculated either. A negative threshold means that the step gives out energy. To break a bond into neutrals or an ion pair, an electron usually has to excite the molecule first, which can take several eV more than the energy given. Only the breaks that are listed were calculated, and another, such as one within a ligand or the loss of H2 or HX, may need less.", "breaks": [{"parts": [{"species": "Ir(EtCp)", "name": "(ethylcyclopentadienyl)iridium", "spins": {"Ir(EtCp)": "triplet", "Ir(EtCp)⁺": "doublet", "Ir(EtCp)⁻": "quartet"}, "in_ωB97M-V_eV": {"adiabatic ionisation energy": 6.19, "adiabatic electron affinity": 1.07}}, {"species": "EtCp", "name": "ethylcyclopentadienyl radical", "spins": {"EtCp": "doublet", "EtCp⁺": "triplet", "EtCp⁻": "singlet"}, "in_ωB97M-V_eV": {"adiabatic ionisation energy": 7.92, "adiabatic electron affinity": 1.67}}], "thresholds": [{"bond dissociation energy at 0 K": "Ir(EtCp)2 → Ir(EtCp) + EtCp", "eV": {"ωB97M-V": 4.64, "PBE0-D3(BJ)": 4.58, "r²SCAN-D4": 4.41, "B2GP-PLYP-D3(BJ)": 4.94}, "agreement": "They agree on its sign, and span 0.53 eV (11% of ωB97M-V's).", "of_which_eV": {"zero-point": -0.12, "spin–orbit": -0.03}}, {"dissociative ionisation": "e⁻ + Ir(EtCp)2 → Ir(EtCp)⁺ + EtCp + 2 e⁻", "eV": {"ωB97M-V": 10.83, "PBE0-D3(BJ)": 10.81, "r²SCAN-D4": 10.79, "B2GP-PLYP-D3(BJ)": 11.09}, "agreement": "They agree on its sign, and span 0.30 eV (3% of ωB97M-V's).", "of_which_eV": {"zero-point": -0.11, "spin–orbit": -0.01}, "dissociation_energy_of_Ir(EtCp)2⁺_into_these_in_ωB97M-V_eV": 7.04}, {"dissociative ionisation": "e⁻ + Ir(EtCp)2 → Ir(EtCp) + EtCp⁺ + 2 e⁻", "eV": {"ωB97M-V": 12.56, "PBE0-D3(BJ)": 12.4, "r²SCAN-D4": 12.17, "B2GP-PLYP-D3(BJ)": 12.74}, "agreement": "They agree on its sign, and span 0.57 eV (5% of ωB97M-V's).", "of_which_eV": {"zero-point": -0.1, "spin–orbit": -0.03}, "dissociation_energy_of_Ir(EtCp)2⁺_into_these_in_ωB97M-V_eV": 8.78}, {"dissociative attachment": "e⁻ + Ir(EtCp)2 → Ir(EtCp)⁻ + EtCp", "eV": {"ωB97M-V": 3.57, "PBE0-D3(BJ)": 3.51, "r²SCAN-D4": 3.25, "B2GP-PLYP-D3(BJ)": 3.85}, "agreement": "They agree on its sign, and span 0.60 eV (17% of ωB97M-V's).", "of_which_eV": {"zero-point": -0.16, "spin–orbit": 0.04}, "dissociation_energy_of_Ir(EtCp)2⁻_into_these_in_ωB97M-V_eV": 4.03}, {"dissociative attachment": "e⁻ + Ir(EtCp)2 → Ir(EtCp) + EtCp⁻", "eV": {"ωB97M-V": 2.97, "PBE0-D3(BJ)": 2.97, "r²SCAN-D4": 2.84, "B2GP-PLYP-D3(BJ)": 3.21}, "agreement": "They agree on its sign, and span 0.37 eV (12% of ωB97M-V's).", "of_which_eV": {"zero-point": -0.15, "spin–orbit": -0.03}, "dissociation_energy_of_Ir(EtCp)2⁻_into_these_in_ωB97M-V_eV": 3.43}, {"ion pair": "e⁻ + Ir(EtCp)2 → Ir(EtCp)⁺ + EtCp⁻ + e⁻", "eV": {"ωB97M-V": 9.16, "PBE0-D3(BJ)": 9.2, "r²SCAN-D4": 9.22, "B2GP-PLYP-D3(BJ)": 9.36}, "agreement": "They agree on its sign, and span 0.20 eV (2% of ωB97M-V's).", "of_which_eV": {"zero-point": -0.13, "spin–orbit": -0.01}}]}], "notes": ["In ωB97M-V the lowest dissociative ionisation here is e⁻ + Ir(EtCp)2 → Ir(EtCp)⁺ + EtCp + 2 e⁻, at 10.83 eV. It's the lowest in the other methods too.", "In ωB97M-V the lowest dissociative attachment here is e⁻ + Ir(EtCp)2 → Ir(EtCp) + EtCp⁻, at 2.97 eV. It's the lowest in the other methods too."]}, "structures": [{"species": "Ir(EtCp)2", "spin": "doublet", "⟨S²⟩_in_ωB97M-V": 0.76, "spins_relaxed": ["doublet", "quartet"], "starts_relaxed": {"by the learned potential": 46, "by DFT": 5}, "in_ωB97X-D3(BJ)": {"parts": [{"part": "Ir", "count": 1, "Hirshfeld_charge_e": 0.12, "Hirshfeld_spin": 0.58}, {"part": "EtCp", "count": 1, "distances_Å": {"Ir–C": [2.179, 2.197, 2.197, 2.432, 2.437]}, "Hirshfeld_charge_e": -0.06, "Hirshfeld_spin": 0.2}, {"part": "EtCp", "count": 1, "distances_Å": {"Ir–C": [2.185, 2.188, 2.223, 2.275, 2.433]}, "Hirshfeld_charge_e": -0.06, "Hirshfeld_spin": 0.22}], "angles_degrees": {"EtCp–Ir–EtCp": [179]}, "zero_point_energy_eV": 7.66, "atoms_Å": "Ir 0.000 0.000 0.000; C 2.135 -0.580 1.023; C 1.134 -1.029 1.889; C 0.961 -2.424 2.425; C -0.403 -3.053 2.129; C 0.265 0.102 2.179; C 0.821 1.274 1.565; C 1.900 0.822 0.736; H 2.904 -1.201 0.563; H 1.120 -2.397 3.518; H 1.762 -3.060 2.014; H -0.495 -4.038 2.613; H -0.538 -3.181 1.046; H -1.224 -2.416 2.492; H -0.562 0.089 2.888; H 0.479 2.300 1.689; H 2.546 1.458 0.132; C -1.455 -1.240 -1.058; C -0.392 -0.901 -1.955; C 0.549 -1.840 -2.662; C 0.910 -3.084 -1.852; C -0.441 0.534 -2.113; C -1.620 1.049 -1.480; C -2.157 -0.020 -0.723; H -1.739 -2.240 -0.734; H 0.093 -2.142 -3.622; H 1.465 -1.282 -2.918; H 0.018 -3.692 -1.630; H 1.368 -2.798 -0.892; H 1.618 -3.723 -2.402; H 0.243 1.105 -2.741; H -1.911 2.097 -1.417; H -3.017 0.038 -0.055"}}, {"species": "Ir(EtCp)2⁺", "spin": "singlet", "spins_relaxed": ["singlet", "triplet"], "starts_relaxed": {"by the learned potential": 40, "by DFT": 5}, "in_ωB97X-D3(BJ)": {"parts": [{"part": "Ir", "count": 1, "Hirshfeld_charge_e": 0.26}, {"part": "EtCp", "count": 2, "distances_Å": {"Ir–C": [2.172, 2.173, 2.174, 2.175, 2.19]}, "Hirshfeld_charge_e": 0.37}], "angles_degrees": {"EtCp–Ir–EtCp": [180]}, "zero_point_energy_eV": 7.804, "atoms_Å": "Ir 0.000 0.000 0.000; C 1.942 -0.501 0.834; C 0.922 -0.974 1.731; C 0.724 -2.398 2.171; C -0.706 -2.739 2.584; C 0.175 0.177 2.161; C 0.734 1.344 1.544; C 1.830 0.924 0.721; H 2.681 -1.124 0.331; H 1.409 -2.574 3.018; H 1.063 -3.064 1.363; H -0.783 -3.800 2.860; H -1.416 -2.549 1.763; H -1.030 -2.151 3.456; H -0.676 0.166 2.840; H 0.383 2.368 1.672; H 2.462 1.573 0.116; C -1.313 -1.355 -1.078; C -0.285 -0.901 -1.975; C 0.700 -1.750 -2.729; C 1.053 -3.068 -2.045; C -0.411 0.529 -2.068; C -1.509 0.949 -1.248; C -2.067 -0.218 -0.632; H -1.492 -2.389 -0.788; H 0.262 -1.949 -3.722; H 1.607 -1.152 -2.912; H 0.172 -3.718 -1.933; H 1.481 -2.897 -1.045; H 1.793 -3.623 -2.640; H 0.227 1.180 -2.666; H -1.853 1.973 -1.110; H -2.912 -0.239 0.055"}}, {"species": "Ir(EtCp)2⁻", "spin": "singlet", "spins_relaxed": ["singlet", "triplet"], "starts_relaxed": {"by the learned potential": 60, "by DFT": 5}, "in_ωB97X-D3(BJ)": {"parts": [{"part": "Ir", "count": 1, "Hirshfeld_charge_e": 0.1}, {"part": "EtCp", "count": 1, "distances_Å": {"Ir–C": [2.208, 2.213, 2.27, 2.282, 2.289]}, "Hirshfeld_charge_e": -0.44}, {"part": "EtCp", "count": 1, "distances_Å": {"Ir–C": [1.99, 2.156, 2.156, 3.0, 3.002]}, "Hirshfeld_charge_e": -0.67}], "angles_degrees": {"EtCp–Ir–EtCp": [165]}, "zero_point_energy_eV": 7.592, "atoms_Å": "Ir 0.000 0.000 0.000; C 1.811 -0.827 0.966; C 0.689 -1.327 1.708; C 0.304 -2.769 1.901; C -1.179 -3.046 1.646; C 0.007 -0.164 2.202; C 0.775 1.016 1.890; C 1.902 0.602 1.122; H 2.529 -1.451 0.431; H 0.575 -3.104 2.924; H 0.910 -3.378 1.209; H -1.419 -4.116 1.782; H -1.443 -2.733 0.624; H -1.814 -2.469 2.338; H -0.913 -0.173 2.789; H 0.531 2.035 2.191; H 2.684 1.244 0.717; C -0.210 -0.455 -2.097; C -0.825 0.799 -1.624; C -0.643 2.191 -2.176; C -0.924 3.291 -1.152; C -1.960 0.231 -0.869; C -2.356 -1.054 -1.533; C -1.301 -1.469 -2.269; H 0.655 -0.446 -2.773; H 0.398 2.281 -2.536; H -1.296 2.333 -3.062; H -0.259 3.165 -0.283; H -1.961 3.226 -0.782; H -0.778 4.299 -1.580; H -2.719 0.868 -0.396; H -3.298 -1.588 -1.371; H -1.214 -2.407 -2.827"}}], "notes_on_the_results": {"doubts": ["The methods disagree on the spin of EtCp⁺: the singlet is lower in ωB97M-V, by up to 0.08 eV. The relaxed EtCp⁺ is taken as the triplet in every method."]}, "run_times": ["search over shapes, conformers and spins, with the learned potential OrbMol-v2 (33 atoms): 296 s on 4 vCPUs (AMD EPYC).", "ωB97X-D3(BJ) relaxations of a neutral species, with its vibrations, and its single points in four functionals and with spin–orbit coupling, and its ions at that structure, its Hartree–Fock orbitals and its dipole in small fields, in PySCF (33 atoms): 4,160 s on 32 vCPUs (AMD EPYC).", "search over the ions' shapes, conformers and spins, with the learned potential OrbMol-v2, 3 runs (16 to 33 atoms): 108 to 882 s each on 4 vCPUs (AMD EPYC).", "ωB97X-D3(BJ) relaxations of a cation, with its vibrations, and its single points in four functionals and with spin–orbit coupling, in PySCF (33 atoms): 3,251 s on 32 vCPUs (AMD EPYC).", "ωB97X-D3(BJ) relaxations of an anion, with its vibrations, and its single points in four functionals and with spin–orbit coupling, in PySCF (33 atoms): 4,575 s on 32 vCPUs (AMD EPYC).", "ωB97X-D3(BJ) relaxations of a neutral species, with its vibrations, and its single points in four functionals and with spin–orbit coupling, and its ions at that structure, its Hartree–Fock orbitals and its dipole in small fields, in PySCF, 2 runs (16 to 17 atoms): 939 to 2,580 s each on 8 vCPUs (AMD EPYC).", "ωB97X-D3(BJ) relaxations of a cation, with its vibrations, and its single points in four functionals and with spin–orbit coupling, in PySCF, 2 runs (16 to 17 atoms): 622 to 2,221 s each on 8 vCPUs (AMD EPYC).", "ωB97X-D3(BJ) relaxations of an anion, with its vibrations, and its single points in four functionals and with spin–orbit coupling, in PySCF, 2 runs (16 to 17 atoms): 391 to 3,047 s each on 8 vCPUs (AMD EPYC, Intel Xeon)."]}